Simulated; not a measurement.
{"material": "amorphous Zn₀.₇Ti₀.₃O₁.₃ on 4H-SiC", "family": "amorphous insulators on GaN and silicon carbide", "design": {"channel": "4H-SiC", "host": "Zn", "guest": "Ti", "share": 0.3, "nitrogen": 0}, "what": "one periodic stack of amorphous Zn₀.₇Ti₀.₃O₁.₃ and 4H-SiC(0001), with two interfaces", "formula": "Ti15Zn35C120H24O77Si120", "method": "Quenched from the melt with the learned potential PET-MAD, and partly relaxed in r²SCAN with the channel's inner planes held. The barriers use this stack's line-up, HSE06 edges for the channel, and dielectric-dependent PBE0 edges for the vibrating glass. The channel is two mirrored halves, whose backs are capped with hydrogen and face each other across a gap.", "check_against_measurements": {"summary": "Barriers for holes were compared with 18 photoemission values from three groups, mostly of simple oxides on GaN. A change of insulator within one group's values was 0.63 eV off, against 1.03 eV for predicting no change, but among the metal oxides alone it was hardly better than predicting no change. Barriers for electrons failed the same check (1.6 eV off, no better than no change), and oxynitrides, the interface's own dipole and the other properties are unchecked.", "properties": {"barrier for holes": {"bar": "missed, with an error in a change of 0.63 eV, where 0.5 was allowed and predicting no change gives 1.03", "least_change_taken_as_resolved": "0.65 eV"}}, "failed": {"barrier for electrons": "an error in a change of 1.63 eV, against a bar of 0.50 and 1.60 for predicting no change"}}, "known_limit": "Against 12 measured cases on GaN and SiC, ten of this method's conduction edges were within about 0.8 eV, as often high as low. MgO's was about 3 eV too low, and that of an oxide of Al and Ti 1.5 eV too high. So a change in the barrier for electrons between insulators was no better than predicting none.", "caveats": ["By our own rule, a cell is partly crystallised if its cations' strongest Bragg peak is over half a perfect crystal's. Glassy ones have 0.15 to 0.4 of it, and some lie between.", "The hybrid's gaps of these glasses can miss those of real films by about 2 eV either way. Silica's is 9.9 eV against a measured 8.9 (Afanas'ev and Stesmans, 2000), and MgO's barriers on GaN are 2.3 eV for holes and 0.1 for electrons, against a measured 1.2 and 2.8 (Supardan and colleagues, 2019)."], "quench_ps": 14.7, "partly_crystallised": false, "strongest_bragg_peak_of_the_cations": 0.238, "barriers_ev": {"electrons": -0.513, "holes": 1.804}, "r2scan_gap_at_one_k_point_ev": 2.049, "largest_force_left_ev_angstrom": 0.174, "structure_from_learned_potential": {"lattice_angstrom": [[9.228, 5.328, 0.0], [-9.228, 5.328, 0.0], [0.0, 0.0, 45.568]], "sites_fractional": [["Si", 0.9951, 0.4986, 0.6015], ["Si", 0.1627, 0.833, 0.6007], ["Si", 0.9932, 0.9978, 0.6008], ["Si", 0.1597, 0.3303, 0.6031], ["Si", 0.3271, 0.6621, 0.6011], ["Si", 0.3292, 0.1642, 0.6005], ["Si", 0.4969, 0.4986, 0.6006], ["Si", 0.6602, 0.8294, 0.6016], ["Si", 0.4965, 0.9992, 0.6006], ["Si", 0.6624, 0.3323, 0.6013], ["Si", 0.8293, 0.6643, 0.6007], ["Si", 0.829, 0.1662, 0.6014], ["C", 0.1627, 0.6653, 0.5878], ["C", 0.33, 0.9984, 0.5869], ["C", 0.1614, 0.1652, 0.5882], ["C", 0.3276, 0.4961, 0.5882], ["C", 0.4947, 0.8301, 0.5879], ["C", 0.4966, 0.3317, 0.5874], ["C", 0.6633, 0.6655, 0.5871], ["C", 0.8274, 0.9978, 0.5879], ["C", 0.6633, 0.1663, 0.5876], ["C", 0.8293, 0.4979, 0.5875], ["C", 0.9962, 0.8326, 0.5875], ["C", 0.9966, 0.3324, 0.5878], ["Si", 0.1661, 0.6664, 0.5462], ["Si", 0.3328, 0.9997, 0.5458], ["Si", 0.1656, 0.1667, 0.5463], ["Si", 0.3319, 0.499, 0.5464], ["Si", 0.499, 0.8326, 0.5462], ["Si", 0.4997, 0.3331, 0.546], ["Si", 0.6662, 0.6666, 0.546], ["Si", 0.8322, 0.9995, 0.5462], ["Si", 0.6663, 0.1669, 0.5461], ["Si", 0.8326, 0.4994, 0.5461], ["Si", 0.9994, 0.8334, 0.546], ["Si", 0.9997, 0.3332, 0.5464], ["C", 0.1667, 0.5, 0.5324], ["C", 0.3333, 0.8333, 0.5324], ["C", 0.1667, 1.0, 0.5324], ["C", 0.3333, 0.3333, 0.5324], ["C", 0.5, 0.6667, 0.5324], ["C", 0.5, 0.1667, 0.5324], ["C", 0.6667, 0.5, 0.5324], ["C", 0.8333, 0.8333, 0.5324], ["C", 0.6667, 1.0, 0.5324], ["C", 0.8333, 0.3333, 0.5324], ["C", 0.0, 0.6667, 0.5324], ["C", 0.0, 0.1667, 0.5324], ["Si", 0.1667, 0.5, 0.4909], ["Si", 0.3333, 0.8333, 0.4909], ["Si", 0.1667, 1.0, 0.4909], ["Si", 0.3333, 0.3333, 0.4909], ["Si", 0.5, 0.6667, 0.4909], ["Si", 0.5, 0.1667, 0.4909], ["Si", 0.6667, 0.5, 0.4909], ["Si", 0.8333, 0.8333, 0.4909], ["Si", 0.6667, 1.0, 0.4909], ["Si", 0.8333, 0.3333, 0.4909], ["Si", 0.0, 0.6667, 0.4909], ["Si", 0.0, 0.1667, 0.4909], ["C", 0.1667, 0.6667, 0.477], ["C", 0.3333, 0.0, 0.477], ["C", 0.1667, 0.1667, 0.477], ["C", 0.3333, 0.5, 0.477], ["C", 0.5, 0.8333, 0.477], ["C", 0.5, 0.3333, 0.477], ["C", 0.6667, 0.6667, 0.477], ["C", 0.8333, 0.0, 0.477], ["C", 0.6667, 0.1667, 0.477], ["C", 0.8333, 0.5, 0.477], ["C", 0.0, 0.8333, 0.477], ["C", 0.0, 0.3333, 0.477], ["Si", 0.1667, 0.6667, 0.4356], ["Si", 0.3333, 0.0, 0.4356], ["Si", 0.1667, 0.1667, 0.4356], ["Si", 0.3333, 0.5, 0.4356], ["Si", 0.5, 0.8333, 0.4356], ["Si", 0.5, 0.3333, 0.4356], ["Si", 0.6667, 0.6667, 0.4356], ["Si", 0.8333, 0.0, 0.4356], ["Si", 0.6667, 0.1667, 0.4356], ["Si", 0.8333, 0.5, 0.4356], ["Si", 0.0, 0.8333, 0.4356], ["Si", 0.0, 0.3333, 0.4356], ["C", 1.0, 0.5, 0.4219], ["C", 0.1667, 0.8333, 0.4219], ["C", 0.0, 0.0, 0.4219], ["C", 0.1667, 0.3333, 0.4219], ["C", 0.3333, 0.6667, 0.4219], ["C", 0.3333, 0.1667, 0.4219], ["C", 0.5, 0.5, 0.4219], ["C", 0.6667, 0.8333, 0.4219], ["C", 0.5, 1.0, 0.4219], ["C", 0.6667, 0.3333, 0.4219], ["C", 0.8333, 0.6667, 0.4219], ["C", 0.8333, 0.1667, 0.4219], ["Si", 1.0, 0.5, 0.3804], ["Si", 0.1667, 0.8333, 0.3804], ["Si", 0.0, 0.0, 0.3804], ["Si", 0.1667, 0.3333, 0.3804], ["Si", 0.3333, 0.6667, 0.3804], ["Si", 0.3333, 0.1667, 0.3804], ["Si", 0.5, 0.5, 0.3804], ["Si", 0.6667, 0.8333, 0.3804], ["Si", 0.5, 1.0, 0.3804], ["Si", 0.6667, 0.3333, 0.3804], ["Si", 0.8333, 0.6667, 0.3804], ["Si", 0.8333, 0.1667, 0.3804], ["C", 0.1667, 0.6667, 0.3665], ["C", 0.3333, 0.0, 0.3665], ["C", 0.1667, 0.1667, 0.3665], ["C", 0.3333, 0.5, 0.3665], ["C", 0.5, 0.8333, 0.3665], ["C", 0.5, 0.3333, 0.3665], ["C", 0.6667, 0.6667, 0.3665], ["C", 0.8333, 0.0, 0.3665], ["C", 0.6667, 0.1667, 0.3665], ["C", 0.8333, 0.5, 0.3665], ["C", 0.0, 0.8333, 0.3665], ["C", 0.0, 0.3333, 0.3665], ["H", 0.1667, 0.6667, 0.343], ["H", 0.3333, 0.0, 0.343], ["H", 0.1667, 0.1667, 0.343], ["H", 0.3333, 0.5, 0.343], ["H", 0.5, 0.8333, 0.343], ["H", 0.5, 0.3333, 0.343], ["H", 0.6667, 0.6667, 0.343], ["H", 0.8333, 0.0, 0.343], ["H", 0.6667, 0.1667, 0.343], ["H", 0.8333, 0.5, 0.343], ["H", 0.0, 0.8333, 0.343], ["H", 0.0, 0.3333, 0.343], ["Si", 0.005, 0.5077, 0.9999], ["Si", 0.1699, 0.8389, 0.9994], ["Si", 0.0019, 0.007, 1.0], ["Si", 0.1674, 0.3369, 0.001], ["Si", 0.3381, 0.672, 0.9995], ["Si", 0.3355, 0.172, 0.9999], ["Si", 0.5022, 0.5054, 0.0005], ["Si", 0.6673, 0.839, 0.9993], ["Si", 0.504, 0.0056, 0.9987], ["Si", 0.6694, 0.3387, 0.0002], ["Si", 0.8359, 0.6717, 0.0003], ["Si", 0.8362, 0.1712, 0.9996], ["C", 0.1709, 0.6721, 0.0134], ["C", 0.337, 0.0055, 0.0131], ["C", 0.1688, 0.1706, 0.014], ["C", 0.3346, 0.5033, 0.0139], ["C", 0.5023, 0.8387, 0.0134], ["C", 0.502, 0.3378, 0.0137], ["C", 0.6685, 0.6721, 0.0135], ["C", 0.8345, 0.0041, 0.0134], ["C", 0.6699, 0.1714, 0.0134], ["C", 0.8366, 0.5048, 0.0137], ["C", 0.0023, 0.8393, 0.0134], ["C", 0.0013, 0.338, 0.0136], ["Si", 0.1675, 0.6677, 0.055], ["Si", 0.3341, 0.0009, 0.0548], ["Si", 0.167, 0.167, 0.0554], ["Si", 0.3335, 0.5006, 0.0553], ["Si", 0.5003, 0.8344, 0.0549], ["Si", 0.5002, 0.3339, 0.0552], ["Si", 0.667, 0.6678, 0.0551], ["Si", 0.8332, 0.0004, 0.0551], ["Si", 0.6672, 0.1672, 0.0549], ["Si", 0.834, 0.5007, 0.0552], ["Si", 0.0004, 0.8345, 0.055], ["Si", 0.9999, 0.3341, 0.0552], ["C", 0.1667, 0.5, 0.0689], ["C", 0.3333, 0.8333, 0.0689], ["C", 0.1667, 1.0, 0.0689], ["C", 0.3333, 0.3333, 0.0689], ["C", 0.5, 0.6667, 0.0689], ["C", 0.5, 0.1667, 0.0689], ["C", 0.6667, 0.5, 0.0689], ["C", 0.8333, 0.8333, 0.0689], ["C", 0.6667, 1.0, 0.0689], ["C", 0.8333, 0.3333, 0.0689], ["C", 0.0, 0.6667, 0.0689], ["C", 0.0, 0.1667, 0.0689], ["Si", 0.1667, 0.5, 0.1105], ["Si", 0.3333, 0.8333, 0.1105], ["Si", 0.1667, 1.0, 0.1105], ["Si", 0.3333, 0.3333, 0.1105], ["Si", 0.5, 0.6667, 0.1105], ["Si", 0.5, 0.1667, 0.1105], ["Si", 0.6667, 0.5, 0.1105], ["Si", 0.8333, 0.8333, 0.1105], ["Si", 0.6667, 1.0, 0.1105], ["Si", 0.8333, 0.3333, 0.1105], ["Si", 0.0, 0.6667, 0.1105], ["Si", 0.0, 0.1667, 0.1105], ["C", 0.1667, 0.6667, 0.1243], ["C", 0.3333, 0.0, 0.1243], ["C", 0.1667, 0.1667, 0.1243], ["C", 0.3333, 0.5, 0.1243], ["C", 0.5, 0.8333, 0.1243], ["C", 0.5, 0.3333, 0.1243], ["C", 0.6667, 0.6667, 0.1243], ["C", 0.8333, 0.0, 0.1243], ["C", 0.6667, 0.1667, 0.1243], ["C", 0.8333, 0.5, 0.1243], ["C", 0.0, 0.8333, 0.1243], ["C", 0.0, 0.3333, 0.1243], ["Si", 0.1667, 0.6667, 0.1658], ["Si", 0.3333, 0.0, 0.1658], ["Si", 0.1667, 0.1667, 0.1658], ["Si", 0.3333, 0.5, 0.1658], ["Si", 0.5, 0.8333, 0.1658], ["Si", 0.5, 0.3333, 0.1658], ["Si", 0.6667, 0.6667, 0.1658], ["Si", 0.8333, 0.0, 0.1658], ["Si", 0.6667, 0.1667, 0.1658], ["Si", 0.8333, 0.5, 0.1658], ["Si", 0.0, 0.8333, 0.1658], ["Si", 0.0, 0.3333, 0.1658], ["C", 1.0, 0.5, 0.1795], ["C", 0.1667, 0.8333, 0.1795], ["C", 0.0, 0.0, 0.1795], ["C", 0.1667, 0.3333, 0.1795], ["C", 0.3333, 0.6667, 0.1795], ["C", 0.3333, 0.1667, 0.1795], ["C", 0.5, 0.5, 0.1795], ["C", 0.6667, 0.8333, 0.1795], ["C", 0.5, 1.0, 0.1795], ["C", 0.6667, 0.3333, 0.1795], ["C", 0.8333, 0.6667, 0.1795], ["C", 0.8333, 0.1667, 0.1795], ["Si", 1.0, 0.5, 0.221], ["Si", 0.1667, 0.8333, 0.221], ["Si", 0.0, 0.0, 0.221], ["Si", 0.1667, 0.3333, 0.221], ["Si", 0.3333, 0.6667, 0.221], ["Si", 0.3333, 0.1667, 0.221], ["Si", 0.5, 0.5, 0.221], ["Si", 0.6667, 0.8333, 0.221], ["Si", 0.5, 1.0, 0.221], ["Si", 0.6667, 0.3333, 0.221], ["Si", 0.8333, 0.6667, 0.221], ["Si", 0.8333, 0.1667, 0.221], ["C", 0.1667, 0.6667, 0.2349], ["C", 0.3333, 0.0, 0.2349], ["C", 0.1667, 0.1667, 0.2349], ["C", 0.3333, 0.5, 0.2349], ["C", 0.5, 0.8333, 0.2349], ["C", 0.5, 0.3333, 0.2349], ["C", 0.6667, 0.6667, 0.2349], ["C", 0.8333, 0.0, 0.2349], ["C", 0.6667, 0.1667, 0.2349], ["C", 0.8333, 0.5, 0.2349], ["C", 0.0, 0.8333, 0.2349], ["C", 0.0, 0.3333, 0.2349], ["H", 0.1667, 0.6667, 0.2583], ["H", 0.3333, 0.0, 0.2583], ["H", 0.1667, 0.1667, 0.2583], ["H", 0.3333, 0.5, 0.2583], ["H", 0.5, 0.8333, 0.2583], ["H", 0.5, 0.3333, 0.2583], ["H", 0.6667, 0.6667, 0.2583], ["H", 0.8333, 0.0, 0.2583], ["H", 0.6667, 0.1667, 0.2583], ["H", 0.8333, 0.5, 0.2583], ["H", 0.0, 0.8333, 0.2583], ["H", 0.0, 0.3333, 0.2583], ["O", 0.5213, 0.3398, 0.9129], ["Zn", 0.5246, 0.8065, 0.869], ["Zn", 0.642, 0.6624, 0.7168], ["Zn", 0.1621, 0.0005, 0.6557], ["Ti", 0.9517, 0.5062, 0.8124], ["O", 0.9595, 0.4811, 0.8499], ["O", 0.8166, 0.7844, 0.6972], ["O", 0.2553, 0.227, 0.7497], ["O", 0.5509, 0.9032, 0.7282], ["O", 0.9918, 0.5027, 0.6374], ["O", 0.907, 0.5898, 0.7594], ["O", 0.2584, 0.2869, 0.8048], ["O", 0.102, 0.4641, 0.7026], ["Ti", 0.2945, 0.8641, 0.8907], ["Ti", 0.024, 0.1898, 0.9354], ["O", 0.7836, 0.003, 0.7567], ["Zn", 0.3349, 0.84, 0.6547], ["O", 0.6958, 0.9992, 0.8603], ["Zn", 0.3388, 0.3593, 0.9409], ["Zn", 0.1349, 0.4901, 0.6616], ["O", 0.1804, 0.6978, 0.9102], ["Zn", 0.5869, 0.0668, 0.838], ["O", 0.6527, 0.8172, 0.6377], ["Zn", 0.0943, 0.3043, 0.8209], ["O", 0.0343, 0.9406, 0.7547], ["O", 0.3291, 0.5406, 0.7601], ["O", 0.8592, 0.0431, 0.9135], ["Zn", 0.4966, 0.1663, 0.9412], ["O", 0.3503, 0.0299, 0.7306], ["O", 0.1735, 0.1905, 0.9148], ["Ti", 0.2935, 0.1512, 0.7172], ["Ti", 0.2829, 0.6456, 0.7869], ["Ti", 0.4023, 0.4831, 0.8319], ["O", 0.8364, 0.6725, 0.9644], ["O", 0.1604, 0.3297, 0.9647], ["Zn", 0.8407, 0.5167, 0.6599], ["O", 0.4983, 0.0011, 0.6366], ["O", 0.6849, 0.2017, 0.9125], ["O", 0.4618, 0.593, 0.698], ["Zn", 0.6601, 0.0145, 0.9345], ["Zn", 0.9792, 0.1623, 0.6608], ["O", 0.0034, 0.0242, 0.9636], ["Ti", 0.6805, 0.353, 0.8941], ["O", 0.1668, 0.8416, 0.964], ["O", 0.978, 0.1015, 0.7963], ["O", 0.6692, 0.3429, 0.9641], ["Zn", 0.6731, 0.5248, 0.9398], ["Zn", 0.4117, 0.4128, 0.7671], ["Ti", 0.4983, 0.686, 0.9325], ["O", 0.8321, 0.4976, 0.914], ["O", 0.8244, 0.1666, 0.6373], ["O", 0.4978, 0.8383, 0.9102], ["O", 0.1444, 0.3268, 0.6395], ["Zn", 0.1882, 0.5482, 0.9355], ["O", 0.8791, 0.8928, 0.8581], ["O", 0.5155, 0.0174, 0.9628], ["O", 0.6038, 0.241, 0.8559], ["Zn", 0.8624, 0.8858, 0.7803], ["Zn", 0.0838, 0.7897, 0.7672], ["O", 0.6829, 0.7065, 0.758], ["O", 0.7505, 0.4369, 0.8057], ["Zn", 0.0112, 0.682, 0.9379], ["O", 0.4076, 0.3419, 0.8548], ["O", 0.6919, 0.1196, 0.8019], ["O", 0.0215, 0.3513, 0.9181], ["O", 0.3211, 0.6561, 0.6379], ["Zn", 0.7337, 0.7072, 0.8414], ["O", 0.8314, 0.2567, 0.7443], ["Ti", 0.7382, 0.5672, 0.7748], ["Zn", 0.0046, 0.393, 0.8792], ["Zn", 0.6308, 0.3337, 0.7163], ["Ti", 0.159, 0.1138, 0.7847], ["O", 0.986, 0.9954, 0.6376], ["O", 0.1257, 0.6831, 0.8042], ["O", 0.6454, 0.1597, 0.6988], ["O", 0.6582, 0.3323, 0.6381], ["O", 0.5337, 0.6582, 0.8484], ["O", 0.1553, 0.8492, 0.8645], ["Zn", 0.8438, 0.3467, 0.9427], ["Zn", 0.6609, 0.1607, 0.6577], ["O", 0.9838, 0.3691, 0.7954], ["Zn", 0.5893, 0.8234, 0.7647], ["O", 0.1367, 0.0602, 0.6931], ["O", 0.6564, 0.6834, 0.9181], ["O", 0.3345, 0.1781, 0.9634], ["O", 0.9966, 0.8451, 0.9198], ["Ti", 0.3628, 0.8671, 0.7264], ["O", 0.2322, 0.7356, 0.7528], ["O", 0.1678, 0.8417, 0.6367], ["O", 0.5363, 0.484, 0.8057], ["O", 0.3328, 0.0394, 0.908], ["O", 0.4508, 0.7957, 0.7939], ["O", 0.5923, 0.4258, 0.7504], ["O", 0.4062, 0.8953, 0.8539], ["O", 0.4964, 0.4973, 0.6365], ["Zn", 0.9457, 0.466, 0.7253], ["O", 0.3496, 0.5232, 0.9168], ["O", 0.0109, 0.5153, 0.9635], ["O", 0.3502, 0.6702, 0.9639], ["O", 0.2584, 0.5241, 0.8214], ["O", 0.2111, 0.9906, 0.7996], ["O", 0.5034, 0.5103, 0.9643], ["O", 0.8304, 0.6631, 0.6365], ["Ti", 0.7403, 0.088, 0.7206], ["Zn", 0.9914, 0.8387, 0.8798], ["Zn", 0.8162, 0.8164, 0.6575], ["Zn", 0.9515, 0.9545, 0.7171], ["Ti", 0.8697, 0.048, 0.8721], ["Zn", 0.339, 0.2172, 0.889], ["O", 0.003, 0.2286, 0.8582], ["Ti", 0.8444, 0.1721, 0.7809], ["Zn", 0.287, 0.5381, 0.7187], ["O", 0.8459, 0.175, 0.9631], ["O", 0.446, 0.2847, 0.6963], ["Zn", 0.4889, 0.6526, 0.6587], ["O", 0.8087, 0.4744, 0.6992], ["O", 0.8285, 0.7223, 0.8045], ["O", 0.6643, 0.8438, 0.963], ["Ti", 0.6063, 0.3896, 0.8354], ["Zn", 0.8306, 0.84, 0.9392], ["O", 0.8766, 0.0848, 0.6973], ["Zn", 0.1717, 0.0006, 0.9402], ["Zn", 0.2399, 0.8689, 0.8266], ["O", 0.7086, 0.5197, 0.8616], ["O", 0.3276, 0.1629, 0.6362], ["Zn", 0.4786, 0.3321, 0.6564], ["O", 0.2914, 0.7827, 0.6929]]}, "structure_after_r2scan": {"lattice_angstrom": [[9.228, 5.328, 0.0], [-9.228, 5.328, 0.0], [0.0, 0.0, 45.568]], "sites_fractional": [["Si", 0.9962, 0.4975, 0.6017], ["Si", 0.1633, 0.831, 0.6007], ["Si", 0.9944, 0.9967, 0.6008], ["Si", 0.1609, 0.3292, 0.6029], ["Si", 0.3282, 0.661, 0.6011], ["Si", 0.3301, 0.1638, 0.6005], ["Si", 0.4978, 0.4971, 0.6009], ["Si", 0.6607, 0.8285, 0.6019], ["Si", 0.4968, 0.9983, 0.6009], ["Si", 0.6633, 0.3309, 0.6015], ["Si", 0.8298, 0.6627, 0.601], ["Si", 0.8299, 0.165, 0.6014], ["C", 0.1635, 0.664, 0.5878], ["C", 0.3305, 0.9976, 0.587], ["C", 0.1623, 0.1642, 0.5881], ["C", 0.3291, 0.4954, 0.5882], ["C", 0.4954, 0.8297, 0.588], ["C", 0.4976, 0.3309, 0.5875], ["C", 0.6639, 0.6645, 0.5874], ["C", 0.8282, 0.9969, 0.5881], ["C", 0.6638, 0.165, 0.5878], ["C", 0.83, 0.4967, 0.5877], ["C", 0.9966, 0.8312, 0.5876], ["C", 0.9973, 0.3314, 0.5879], ["Si", 0.1662, 0.6661, 0.5462], ["Si", 0.3329, 0.9995, 0.546], ["Si", 0.1657, 0.1665, 0.5464], ["Si", 0.3322, 0.4989, 0.5464], ["Si", 0.4991, 0.8325, 0.5463], ["Si", 0.4999, 0.333, 0.5461], ["Si", 0.6662, 0.6664, 0.5462], ["Si", 0.8323, 0.9992, 0.5463], ["Si", 0.6663, 0.1666, 0.5462], ["Si", 0.8326, 0.4991, 0.5462], ["Si", 0.9995, 0.8331, 0.5461], ["Si", 0.9997, 0.3331, 0.5464], ["C", 0.1667, 0.5, 0.5324], ["C", 0.3333, 0.8333, 0.5324], ["C", 0.1667, 1.0, 0.5324], ["C", 0.3333, 0.3333, 0.5324], ["C", 0.5, 0.6667, 0.5324], ["C", 0.5, 0.1667, 0.5324], ["C", 0.6667, 0.5, 0.5324], ["C", 0.8333, 0.8333, 0.5324], ["C", 0.6667, 1.0, 0.5324], ["C", 0.8333, 0.3333, 0.5324], ["C", 0.0, 0.6667, 0.5324], ["C", 0.0, 0.1667, 0.5324], ["Si", 0.1667, 0.5, 0.4909], ["Si", 0.3333, 0.8333, 0.4909], ["Si", 0.1667, 1.0, 0.4909], ["Si", 0.3333, 0.3333, 0.4909], ["Si", 0.5, 0.6667, 0.4909], ["Si", 0.5, 0.1667, 0.4909], ["Si", 0.6667, 0.5, 0.4909], ["Si", 0.8333, 0.8333, 0.4909], ["Si", 0.6667, 1.0, 0.4909], ["Si", 0.8333, 0.3333, 0.4909], ["Si", 0.0, 0.6667, 0.4909], ["Si", 0.0, 0.1667, 0.4909], ["C", 0.1667, 0.6667, 0.477], ["C", 0.3333, 0.0, 0.477], ["C", 0.1667, 0.1667, 0.477], ["C", 0.3333, 0.5, 0.477], ["C", 0.5, 0.8333, 0.477], ["C", 0.5, 0.3333, 0.477], ["C", 0.6667, 0.6667, 0.477], ["C", 0.8333, 0.0, 0.477], ["C", 0.6667, 0.1667, 0.477], ["C", 0.8333, 0.5, 0.477], ["C", 0.0, 0.8333, 0.477], ["C", 0.0, 0.3333, 0.477], ["Si", 0.1667, 0.6667, 0.4356], ["Si", 0.3333, 0.0, 0.4356], ["Si", 0.1667, 0.1667, 0.4356], ["Si", 0.3333, 0.5, 0.4356], ["Si", 0.5, 0.8333, 0.4356], ["Si", 0.5, 0.3333, 0.4356], ["Si", 0.6667, 0.6667, 0.4356], ["Si", 0.8333, 0.0, 0.4356], ["Si", 0.6667, 0.1667, 0.4356], ["Si", 0.8333, 0.5, 0.4356], ["Si", 0.0, 0.8333, 0.4356], ["Si", 0.0, 0.3333, 0.4356], ["C", 1.0, 0.5, 0.4219], ["C", 0.1667, 0.8333, 0.4219], ["C", 0.0, 0.0, 0.4219], ["C", 0.1667, 0.3333, 0.4219], ["C", 0.3333, 0.6667, 0.4219], ["C", 0.3333, 0.1667, 0.4219], ["C", 0.5, 0.5, 0.4219], ["C", 0.6667, 0.8333, 0.4219], ["C", 0.5, 1.0, 0.4219], ["C", 0.6667, 0.3333, 0.4219], ["C", 0.8333, 0.6667, 0.4219], ["C", 0.8333, 0.1667, 0.4219], ["Si", 1.0, 0.5, 0.3804], ["Si", 0.1667, 0.8333, 0.3804], ["Si", 0.0, 0.0, 0.3804], ["Si", 0.1667, 0.3333, 0.3804], ["Si", 0.3333, 0.6667, 0.3804], ["Si", 0.3333, 0.1667, 0.3804], ["Si", 0.5, 0.5, 0.3804], ["Si", 0.6667, 0.8333, 0.3804], ["Si", 0.5, 1.0, 0.3804], ["Si", 0.6667, 0.3333, 0.3804], ["Si", 0.8333, 0.6667, 0.3804], ["Si", 0.8333, 0.1667, 0.3804], ["C", 0.1667, 0.6667, 0.3665], ["C", 0.3333, 0.0, 0.3665], ["C", 0.1667, 0.1667, 0.3665], ["C", 0.3333, 0.5, 0.3665], ["C", 0.5, 0.8333, 0.3665], ["C", 0.5, 0.3333, 0.3665], ["C", 0.6667, 0.6667, 0.3665], ["C", 0.8333, 0.0, 0.3665], ["C", 0.6667, 0.1667, 0.3665], ["C", 0.8333, 0.5, 0.3665], ["C", 0.0, 0.8333, 0.3665], ["C", 0.0, 0.3333, 0.3665], ["H", 0.1667, 0.6667, 0.343], ["H", 0.3333, 0.0, 0.343], ["H", 0.1667, 0.1667, 0.343], ["H", 0.3333, 0.5, 0.343], ["H", 0.5, 0.8333, 0.343], ["H", 0.5, 0.3333, 0.343], ["H", 0.6667, 0.6667, 0.343], ["H", 0.8333, 0.0, 0.343], ["H", 0.6667, 0.1667, 0.343], ["H", 0.8333, 0.5, 0.343], ["H", 0.0, 0.8333, 0.343], ["H", 0.0, 0.3333, 0.343], ["Si", 0.0054, 0.5048, 0.0002], ["Si", 0.1706, 0.8364, 0.9999], ["Si", 0.0026, 0.0039, 0.0004], ["Si", 0.1685, 0.3343, 0.0012], ["Si", 0.3386, 0.6691, 0.9997], ["Si", 0.3363, 0.169, 0.0002], ["Si", 0.5029, 0.5027, 0.0005], ["Si", 0.668, 0.8363, 0.9994], ["Si", 0.5046, 0.0027, 0.999], ["Si", 0.6703, 0.336, 0.0003], ["Si", 0.8362, 0.669, 0.0004], ["Si", 0.8374, 0.1684, 0.9998], ["C", 0.1715, 0.6697, 0.0135], ["C", 0.3377, 0.0031, 0.0133], ["C", 0.1696, 0.1683, 0.0141], ["C", 0.3355, 0.5011, 0.0139], ["C", 0.5029, 0.8361, 0.0134], ["C", 0.5028, 0.3356, 0.0137], ["C", 0.669, 0.6699, 0.0135], ["C", 0.835, 0.0015, 0.0136], ["C", 0.6707, 0.169, 0.0134], ["C", 0.8371, 0.5025, 0.0138], ["C", 0.0026, 0.8366, 0.0136], ["C", 0.0023, 0.3359, 0.0137], ["Si", 0.1676, 0.6671, 0.055], ["Si", 0.3343, 0.0005, 0.0549], ["Si", 0.1672, 0.1666, 0.0554], ["Si", 0.3336, 0.5001, 0.0553], ["Si", 0.5004, 0.8339, 0.0549], ["Si", 0.5003, 0.3335, 0.0552], ["Si", 0.6669, 0.6674, 0.0551], ["Si", 0.8331, 0.9999, 0.0551], ["Si", 0.6674, 0.1669, 0.055], ["Si", 0.834, 0.5003, 0.0552], ["Si", 0.0003, 0.8339, 0.0551], ["Si", 0.0, 0.3337, 0.0552], ["C", 0.1667, 0.5, 0.0689], ["C", 0.3333, 0.8333, 0.0689], ["C", 0.1667, 1.0, 0.0689], ["C", 0.3333, 0.3333, 0.0689], ["C", 0.5, 0.6667, 0.0689], ["C", 0.5, 0.1667, 0.0689], ["C", 0.6667, 0.5, 0.0689], ["C", 0.8333, 0.8333, 0.0689], ["C", 0.6667, 1.0, 0.0689], ["C", 0.8333, 0.3333, 0.0689], ["C", 0.0, 0.6667, 0.0689], ["C", 0.0, 0.1667, 0.0689], ["Si", 0.1667, 0.5, 0.1105], ["Si", 0.3333, 0.8333, 0.1105], ["Si", 0.1667, 1.0, 0.1105], ["Si", 0.3333, 0.3333, 0.1105], ["Si", 0.5, 0.6667, 0.1105], ["Si", 0.5, 0.1667, 0.1105], ["Si", 0.6667, 0.5, 0.1105], ["Si", 0.8333, 0.8333, 0.1105], ["Si", 0.6667, 1.0, 0.1105], ["Si", 0.8333, 0.3333, 0.1105], ["Si", 0.0, 0.6667, 0.1105], ["Si", 0.0, 0.1667, 0.1105], ["C", 0.1667, 0.6667, 0.1243], ["C", 0.3333, 0.0, 0.1243], ["C", 0.1667, 0.1667, 0.1243], ["C", 0.3333, 0.5, 0.1243], ["C", 0.5, 0.8333, 0.1243], ["C", 0.5, 0.3333, 0.1243], ["C", 0.6667, 0.6667, 0.1243], ["C", 0.8333, 0.0, 0.1243], ["C", 0.6667, 0.1667, 0.1243], ["C", 0.8333, 0.5, 0.1243], ["C", 0.0, 0.8333, 0.1243], ["C", 0.0, 0.3333, 0.1243], ["Si", 0.1667, 0.6667, 0.1658], ["Si", 0.3333, 0.0, 0.1658], ["Si", 0.1667, 0.1667, 0.1658], ["Si", 0.3333, 0.5, 0.1658], ["Si", 0.5, 0.8333, 0.1658], ["Si", 0.5, 0.3333, 0.1658], ["Si", 0.6667, 0.6667, 0.1658], ["Si", 0.8333, 0.0, 0.1658], ["Si", 0.6667, 0.1667, 0.1658], ["Si", 0.8333, 0.5, 0.1658], ["Si", 0.0, 0.8333, 0.1658], ["Si", 0.0, 0.3333, 0.1658], ["C", 1.0, 0.5, 0.1795], ["C", 0.1667, 0.8333, 0.1795], ["C", 0.0, 0.0, 0.1795], ["C", 0.1667, 0.3333, 0.1795], ["C", 0.3333, 0.6667, 0.1795], ["C", 0.3333, 0.1667, 0.1795], ["C", 0.5, 0.5, 0.1795], ["C", 0.6667, 0.8333, 0.1795], ["C", 0.5, 1.0, 0.1795], ["C", 0.6667, 0.3333, 0.1795], ["C", 0.8333, 0.6667, 0.1795], ["C", 0.8333, 0.1667, 0.1795], ["Si", 1.0, 0.5, 0.221], ["Si", 0.1667, 0.8333, 0.221], ["Si", 0.0, 0.0, 0.221], ["Si", 0.1667, 0.3333, 0.221], ["Si", 0.3333, 0.6667, 0.221], ["Si", 0.3333, 0.1667, 0.221], ["Si", 0.5, 0.5, 0.221], ["Si", 0.6667, 0.8333, 0.221], ["Si", 0.5, 1.0, 0.221], ["Si", 0.6667, 0.3333, 0.221], ["Si", 0.8333, 0.6667, 0.221], ["Si", 0.8333, 0.1667, 0.221], ["C", 0.1667, 0.6667, 0.2349], ["C", 0.3333, 0.0, 0.2349], ["C", 0.1667, 0.1667, 0.2349], ["C", 0.3333, 0.5, 0.2349], ["C", 0.5, 0.8333, 0.2349], ["C", 0.5, 0.3333, 0.2349], ["C", 0.6667, 0.6667, 0.2349], ["C", 0.8333, 0.0, 0.2349], ["C", 0.6667, 0.1667, 0.2349], ["C", 0.8333, 0.5, 0.2349], ["C", 0.0, 0.8333, 0.2349], ["C", 0.0, 0.3333, 0.2349], ["H", 0.1667, 0.6667, 0.2583], ["H", 0.3333, 0.0, 0.2583], ["H", 0.1667, 0.1667, 0.2583], ["H", 0.3333, 0.5, 0.2583], ["H", 0.5, 0.8333, 0.2583], ["H", 0.5, 0.3333, 0.2583], ["H", 0.6667, 0.6667, 0.2583], ["H", 0.8333, 0.0, 0.2583], ["H", 0.6667, 0.1667, 0.2583], ["H", 0.8333, 0.5, 0.2583], ["H", 0.0, 0.8333, 0.2583], ["H", 0.0, 0.3333, 0.2583], ["O", 0.5261, 0.3274, 0.9127], ["Zn", 0.5386, 0.7929, 0.8689], ["Zn", 0.6454, 0.6494, 0.7155], ["Zn", 0.165, 0.9989, 0.6546], ["Ti", 0.9665, 0.4772, 0.8129], ["O", 0.966, 0.4509, 0.8505], ["O", 0.8192, 0.772, 0.6962], ["O", 0.2661, 0.2027, 0.7493], ["O", 0.5675, 0.8859, 0.7278], ["O", 0.9942, 0.5006, 0.6376], ["O", 0.9251, 0.5735, 0.7585], ["O", 0.2755, 0.2534, 0.8045], ["O", 0.1077, 0.4505, 0.7021], ["Ti", 0.3133, 0.8517, 0.8927], ["Ti", 0.0269, 0.1788, 0.9364], ["O", 0.7989, 0.9813, 0.7561], ["Zn", 0.3343, 0.8362, 0.6544], ["O", 0.7145, 0.9831, 0.8603], ["Zn", 0.3415, 0.3497, 0.9413], ["Zn", 0.139, 0.4881, 0.6611], ["O", 0.1887, 0.6933, 0.9127], ["Zn", 0.6015, 0.0484, 0.8383], ["O", 0.6532, 0.817, 0.6381], ["Zn", 0.1124, 0.2714, 0.8204], ["O", 0.0467, 0.9175, 0.7538], ["O", 0.334, 0.5078, 0.76], ["O", 0.8654, 0.0297, 0.9141], ["Zn", 0.4997, 0.1602, 0.9416], ["O", 0.3752, 0.0182, 0.7329], ["O", 0.1777, 0.1806, 0.9156], ["Ti", 0.3096, 0.1296, 0.7173], ["Ti", 0.2967, 0.6173, 0.7868], ["Ti", 0.4211, 0.468, 0.8333], ["O", 0.8367, 0.668, 0.9645], ["O", 0.1632, 0.3256, 0.9649], ["Zn", 0.8422, 0.5143, 0.6599], ["O", 0.4976, 0.0, 0.637], ["O", 0.6908, 0.1904, 0.9129], ["O", 0.4641, 0.5802, 0.6976], ["Zn", 0.6638, 0.0074, 0.9356], ["Zn", 0.9812, 0.1612, 0.66], ["O", 0.0052, 0.0188, 0.964], ["Ti", 0.6869, 0.3409, 0.894], ["O", 0.1694, 0.838, 0.9646], ["O", 0.9928, 0.0754, 0.7959], ["O", 0.6717, 0.3381, 0.9642], ["Zn", 0.6758, 0.5156, 0.9398], ["Zn", 0.4222, 0.3855, 0.7681], ["Ti", 0.4976, 0.6755, 0.9328], ["O", 0.8324, 0.49, 0.9142], ["O", 0.8263, 0.1646, 0.6374], ["O", 0.4962, 0.8281, 0.9095], ["O", 0.1475, 0.3248, 0.6394], ["Zn", 0.1864, 0.5346, 0.9366], ["O", 0.8926, 0.8676, 0.8598], ["O", 0.5163, 0.0111, 0.9631], ["O", 0.6129, 0.2217, 0.8558], ["Zn", 0.8751, 0.8628, 0.779], ["Zn", 0.1046, 0.7706, 0.7678], ["O", 0.6926, 0.6804, 0.7567], ["O", 0.7687, 0.4182, 0.8052], ["Zn", 0.0158, 0.6775, 0.9393], ["O", 0.4191, 0.3242, 0.8554], ["O", 0.7063, 0.0956, 0.8021], ["O", 0.0237, 0.3402, 0.9185], ["O", 0.3229, 0.654, 0.638], ["Zn", 0.7479, 0.6903, 0.8411], ["O", 0.8436, 0.2358, 0.7449], ["Ti", 0.7532, 0.5463, 0.7739], ["Zn", 0.0207, 0.3635, 0.8784], ["Zn", 0.6411, 0.3148, 0.7165], ["Ti", 0.1716, 0.0837, 0.784], ["O", 0.989, 0.9943, 0.6377], ["O", 0.1401, 0.6529, 0.8049], ["O", 0.6586, 0.1449, 0.6991], ["O", 0.6601, 0.3295, 0.6383], ["O", 0.5493, 0.6416, 0.85], ["O", 0.1729, 0.8275, 0.8649], ["Zn", 0.8473, 0.3398, 0.9425], ["Zn", 0.6627, 0.158, 0.6576], ["O", 0.9992, 0.3402, 0.7963], ["Zn", 0.6041, 0.8029, 0.7638], ["O", 0.1509, 0.0314, 0.6946], ["O", 0.6551, 0.6745, 0.9182], ["O", 0.3366, 0.1726, 0.9635], ["O", 0.0003, 0.8375, 0.9199], ["Ti", 0.3799, 0.8522, 0.7265], ["O", 0.255, 0.7183, 0.7534], ["O", 0.1673, 0.8364, 0.6368], ["O", 0.5502, 0.4656, 0.8063], ["O", 0.3385, 0.0256, 0.9085], ["O", 0.4687, 0.7596, 0.7945], ["O", 0.604, 0.396, 0.7524], ["O", 0.4222, 0.8795, 0.8537], ["O", 0.498, 0.4944, 0.6368], ["Zn", 0.9543, 0.4545, 0.7247], ["O", 0.3501, 0.5134, 0.917], ["O", 0.0113, 0.5093, 0.9638], ["O", 0.351, 0.6637, 0.964], ["O", 0.2693, 0.4924, 0.8216], ["O", 0.2181, 0.9526, 0.7979], ["O", 0.5049, 0.5052, 0.9642], ["O", 0.8307, 0.6602, 0.6367], ["Ti", 0.755, 0.0726, 0.72], ["Zn", 0.0067, 0.8083, 0.8804], ["Zn", 0.8178, 0.816, 0.657], ["Zn", 0.9635, 0.9347, 0.7164], ["Ti", 0.885, 0.0246, 0.8729], ["Zn", 0.3419, 0.2004, 0.8893], ["O", 0.0248, 0.2025, 0.8586], ["Ti", 0.8575, 0.148, 0.7807], ["Zn", 0.2886, 0.5124, 0.719], ["O", 0.8486, 0.1695, 0.9633], ["O", 0.4573, 0.2695, 0.6963], ["Zn", 0.4892, 0.6493, 0.6587], ["O", 0.8151, 0.4599, 0.6989], ["O", 0.8359, 0.7006, 0.8038], ["O", 0.6662, 0.8395, 0.9628], ["Ti", 0.6215, 0.3691, 0.8342], ["Zn", 0.8327, 0.8319, 0.9389], ["O", 0.8941, 0.0737, 0.6969], ["Zn", 0.1762, 0.9934, 0.94], ["Zn", 0.2542, 0.8424, 0.827], ["O", 0.7198, 0.5006, 0.8604], ["O", 0.3291, 0.1632, 0.6364], ["Zn", 0.4816, 0.3301, 0.6568], ["O", 0.3021, 0.7766, 0.6929]]}, "definitions": "The barrier for holes is the channel's valence edge less the insulator's, and that for electrons is the insulator's conduction edge less the channel's. By our own rule, the glass's valence edge passes over one filled level for every 20 anions, which in oxides usually puts it 0.2 to 0.7 eV under the highest, and with nitrogen can put it further. Its conduction edge passes over up to as many empty levels that are spread over fewer than ten atoms.", "run_times": ["r²SCAN and HSE06 on the channel's crystal (8 atoms): 8 s on 16 vCPUs (Intel Xeon).", "melt, quench and vibrations of the glass with PET-MAD, 6 runs (124 atoms): 2,600 to 3,142 s each on 4 vCPUs (AMD EPYC).", "r²SCAN relaxation of the glass in the DFT code, 6 runs (124 atoms): 195 to 1,601 s each on 16 vCPUs (AMD EPYC, Intel Xeon).", "levels of the glass in the DFT code, once with HSE06 and twice with dielectric-dependent PBE0, 6 runs (124 atoms): 443 to 730 s each on 16 vCPUs (AMD EPYC, Intel Xeon).", "melt and quench of the insulator on the channel with PET-MAD, 10 runs (295 atoms): 630 to 1,746 s each on 16 vCPUs (AMD EPYC, Intel Xeon).", "r²SCAN relaxation of the stack in the DFT code, 10 runs (391 atoms): 179 to 427 s each on 16 vCPUs (AMD EPYC, Intel Xeon)."]}